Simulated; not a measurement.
{"pair": "Na–Cs", "atomic_numbers": [11, 55], "series": ["Short-range repulsion between Na and another atom", "Short-range repulsion between Cs and another atom"], "about": "The energy of two neutral atoms as they're pushed together, over that of the separate atoms in the same method. It sets how an ion scatters and slows in plasma etching, sputtering and implantation. Each value is that of the lowest electronic state found with the nuclei at rest. A real collision can be too fast to stay in that state, and can eject electrons, and in a solid the neighbours change the last few eV.", "method": "All-electron calculations in PySCF, spin-unrestricted, with scalar relativity (spin-free X2C), Gaussian nuclei, density fitting and no spin–orbit coupling. The basis is Dyall's uncontracted all-electron triple-zeta one, to which we added even-tempered diffuse functions, and d and f functions in its gaps. It has no counterpoise correction. Of the functionals, r²SCAN is the main one, and only ωB97M-V has a term for dispersion.", "search": "At each distance r²SCAN searched the spins and the numbers of filled σ, π, δ and φ orbitals, in the like double-zeta basis, with real orbitals and the symmetry C2v. It moved one electron at a time, tried the neighbouring distances' configurations and orbitals, and tried opposite spins on the two atoms. The other methods ranked up to twelve of its configurations within 2 eV of its lowest, in that basis. Its own lowest few and each of theirs were then run in the triple-zeta basis, where each method gives its lowest. They all start from r²SCAN's orbitals, so they can miss a state that it puts higher or lacks, as where Hartree–Fock would part the two spins further, or slide into another of the same symmetry. No solution's stability was tested, so one may be a saddle point, and too high. For each free atom, up to eight within 2 eV were run in every method. A d-block atom was also run from every high-spin filling of its s and d orbitals, and of their hybrids. Under about 100 eV, Hartree–Fock then made a like search of its own for the pair, and gives the lower of its two results. MP2 and CCSD(T) weren't run on that search's states.", "correlated_methods": "CCSD(T) is unrestricted MP2 in the triple-zeta basis, plus the difference between CCSD(T) and MP2 in the double-zeta one, without its highest empty orbitals. For the pair it's the lowest over the configurations that are lowest in r²SCAN, ωB97M-V or MP2. A run with an amplitude over 0.6 has broken down, and isn't counted, for the pair or for an atom. CCSD(T) also needs the same Hartree–Fock determinant in both bases. So under 100 eV it isn't given where a jump in the difference between their MP2 correlation energies suggests otherwise, as at about 0.2% of points. MP2 and CCSD(T) correlate the outer 36 of the 66 electrons, and are given only at distances where a gap still lies between those and the rest. In MP2 tests of four heavy pairs that freeze shallow shells, that raised the repulsion by up to 4% at 20 to 110 eV, and by up to 16% at a few eV.", "formulas": "ZBL, Kr–C and Molière aren't calculations of this pair. They're the general screened Coulomb formulas that simulators of sputtering and implantation use, with the last two on Firsov's screening length, as in SDTrimSP's manual (Mutzke et al., report IPP 2019-02).", "numerical_checks": "A sample of 89 pairs was searched again, about twice as widely. Atoms with open d shells are the hardest to search, and there is one such atom in 39 of those pairs, and two in 14. Of the sample's 1845 distances, the second search was over 0.05 eV lower at 5 (at worst by 0.08 eV, for Mg–La at 2.2 Å, or 4% of its energy of 2.11 eV), and the first at 4 (at worst by 0.12 eV, for Br–Zr at 2 Å, or 7.1% of its energy of -1.67 eV). At 24 test geometries of 12 pairs, a much finer grid, exact integrals on the same density, and dropping fewer nearly dependent functions each moved r²SCAN's repulsion by at most 0.004 eV, and at most 0.7%.", "lab_check": "This sort of pair hasn't been checked against measurements, which we have only for pairs of noble gases. Pairs of noble gases missed our check against 26 curves of 14 pairs, which were fitted to the scattering of fast beams between 1954 and 1974, and mostly come from one review (Leonas, Sov. Phys. Usp. 15, 266 (1973)). At the middles of those curves, from 0.4 to 78 eV, r²SCAN's closest approach is off by a mean 5.4% (the mark was 5%, the signed mean is +3.7% and the worst 13%), CCSD(T)'s by 5.4% and the ZBL formula's by 9.7%. In its changes between pairs, of a mean 0.61 Å, r²SCAN is off by 21% (the mark was a third), with the right sign in 219 of the 222 over 0.1 Å.", "doubts": ["Some of these results are doubtful; see the notes after them."], "free_atoms_in_r²SCAN": {"Na": {"spin": 1, "highest_filled_level_eV": -3.11}, "Cs": {"spin": 1, "highest_filled_level_eV": -2.32}}, "energies_eV": [{"distance_Å": 0.2, "r²SCAN": 10570.5, "LDA": 10551.3, "PBE0": 10567.3, "ωB97M-V": 10571.2, "Hartree–Fock": 10585.7, "MP2": 10576.8, "CCSD(T)": 10577.8, "ZBL": 10771.6, "Kr–C": 10439.5, "Molière": 10156.9}, {"distance_Å": 0.25, "r²SCAN": 6519.1, "LDA": 6502.3, "PBE0": 6516.9, "ωB97M-V": 6520.1, "Hartree–Fock": 6534.3, "MP2": 6523.9, "CCSD(T)": 6525.5, "ZBL": 6639.7, "Kr–C": 6473.8, "Molière": 6447.0}, {"distance_Å": 0.3, "r²SCAN": 4338.1, "LDA": 4323.0, "PBE0": 4336.6, "ωB97M-V": 4339.7, "Hartree–Fock": 4354.0, "MP2": 4343.0, "CCSD(T)": 4344.7, "ZBL": 4332.2, "Kr–C": 4248.9, "Molière": 4371.2}, {"distance_Å": 0.35, "r²SCAN": 3020.1, "LDA": 3006.5, "PBE0": 3019.0, "ωB97M-V": 3022.1, "Hartree–Fock": 3035.3, "MP2": 3025.2, "CCSD(T)": 3026.9, "ZBL": 2948.4, "Kr–C": 2903.2, "Molière": 3102.2}, {"distance_Å": 0.4, "r²SCAN": 2139.9, "LDA": 2128.6, "PBE0": 2138.8, "ωB97M-V": 2141.7, "Hartree–Fock": 2152.7, "MP2": 2144.9, "CCSD(T)": 2145.4, "ZBL": 2073.9, "Kr–C": 2045.4, "Molière": 2274.1}, {"distance_Å": 0.45, "r²SCAN": 1549.1, "LDA": 1539.6, "PBE0": 1548.3, "ωB97M-V": 1550.8, "Hartree–Fock": 1559.9, "MP2": 1553.5, "CCSD(T)": 1553.8, "ZBL": 1498.0, "Kr–C": 1476.8, "Molière": 1706.5}, {"distance_Å": 0.5, "r²SCAN": 1150.5, "LDA": 1142.2, "PBE0": 1150.0, "ωB97M-V": 1152.2, "Hartree–Fock": 1161.6, "MP2": 1154.9, "CCSD(T)": 1155.2, "ZBL": 1105.9, "Kr–C": 1088.2, "Molière": 1303.1}, {"distance_Å": 0.6, "r²SCAN": 683.4, "LDA": 676.2, "PBE0": 682.8, "ωB97M-V": 684.2, "Hartree–Fock": 692.8, "MP2": 685.7, "CCSD(T)": 686.2, "ZBL": 634.6, "Kr–C": 620.5, "Molière": 788.2}, {"distance_Å": 0.7, "r²SCAN": 424.0, "LDA": 418.2, "PBE0": 423.4, "ωB97M-V": 424.3, "Hartree–Fock": 432.0, "MP2": 425.4, "CCSD(T)": 426.0, "ZBL": 383.6, "Kr–C": 372.5, "Molière": 493.0}, {"distance_Å": 0.8, "r²SCAN": 263.2, "LDA": 258.7, "PBE0": 262.7, "ωB97M-V": 263.4, "Hartree–Fock": 269.0, "MP2": 263.9, "CCSD(T)": 264.2, "ZBL": 241.0, "Kr–C": 232.5, "Molière": 315.5}, {"distance_Å": 0.9, "r²SCAN": 166.6, "LDA": 163.2, "PBE0": 166.3, "ωB97M-V": 166.7, "Hartree–Fock": 170.7, "MP2": 166.9, "CCSD(T)": 166.9, "ZBL": 156.0, "Kr–C": 149.4, "Molière": 205.2}, {"distance_Å": 1.0, "r²SCAN": 109.4, "LDA": 106.7, "PBE0": 109.2, "ωB97M-V": 109.4, "Hartree–Fock": 112.5, "MP2": 109.5, "CCSD(T)": 109.4, "ZBL": 103.5, "Kr–C": 98.27, "Molière": 135.2}, {"distance_Å": 1.1, "r²SCAN": 74.81, "LDA": 72.64, "PBE0": 74.67, "ωB97M-V": 74.81, "Hartree–Fock": 77.28, "MP2": 74.86, "CCSD(T)": 74.75, "ZBL": 70.03, "Kr–C": 65.76, "Molière": 90.03}, {"distance_Å": 1.2, "r²SCAN": 53.01, "LDA": 51.14, "PBE0": 52.87, "ωB97M-V": 52.94, "Hartree–Fock": 55.18, "MP2": 53.0, "CCSD(T)": 52.89, "ZBL": 48.26, "Kr–C": 44.61, "Molière": 60.43}, {"distance_Å": 1.3, "r²SCAN": 38.46, "LDA": 36.78, "PBE0": 38.31, "ωB97M-V": 38.32, "Hartree–Fock": 40.44, "MP2": 38.39, "CCSD(T)": 38.3, "ZBL": 33.8, "Kr–C": 30.59, "Molière": 40.85}, {"distance_Å": 1.4, "r²SCAN": 28.2, "LDA": 26.67, "PBE0": 28.04, "ωB97M-V": 28.01, "Hartree–Fock": 30.01, "MP2": 28.07, "CCSD(T)": 28.01, "ZBL": 24.03, "Kr–C": 21.15, "Molière": 27.78}, {"distance_Å": 1.5, "r²SCAN": 20.72, "LDA": 19.32, "PBE0": 20.54, "ωB97M-V": 20.48, "Hartree–Fock": 22.35, "MP2": 20.53, "CCSD(T)": 20.49, "ZBL": 17.31, "Kr–C": 14.73, "Molière": 18.98}, {"distance_Å": 1.6, "r²SCAN": 15.19, "LDA": 13.93, "PBE0": 15.02, "ωB97M-V": 14.92, "Hartree–Fock": 16.65, "MP2": 14.96, "CCSD(T)": 14.93, "ZBL": 12.63, "Kr–C": 10.32, "Molière": 13.03}, {"distance_Å": 1.8, "r²SCAN": 8.144, "LDA": 7.165, "PBE0": 8.001, "ωB97M-V": 7.864, "Hartree–Fock": 9.308, "MP2": 7.92, "CCSD(T)": 7.862, "ZBL": 6.957, "Kr–C": 5.131, "Molière": 6.213}, {"distance_Å": 2.0, "r²SCAN": 4.415, "LDA": 3.653, "PBE0": 4.305, "ωB97M-V": 4.15, "Hartree–Fock": 5.374, "MP2": 4.237, "CCSD(T)": 4.149, "ZBL": 3.983, "Kr–C": 2.588, "Molière": 2.999}, {"distance_Å": 2.2, "r²SCAN": 2.446, "LDA": 1.822, "PBE0": 2.349, "ωB97M-V": 2.19, "Hartree–Fock": 3.273, "MP2": 2.31, "CCSD(T)": 2.198, "ZBL": 2.354, "Kr–C": 1.32, "Molière": 1.462}, {"distance_Å": 2.4, "r²SCAN": 1.359, "LDA": 0.817, "PBE0": 1.26, "ωB97M-V": 1.101, "Hartree–Fock": 2.11, "MP2": 1.256, "CCSD(T)": 1.131, "ZBL": 1.427, "Kr–C": 0.679, "Molière": 0.719}, {"distance_Å": 2.6, "r²SCAN": 0.707, "LDA": 0.214, "PBE0": 0.599, "ωB97M-V": 0.439, "Hartree–Fock": 1.418, "MP2": 0.63, "CCSD(T)": 0.497, "ZBL": 0.883, "Kr–C": 0.352, "Molière": 0.356}, {"distance_Å": 2.8, "r²SCAN": 0.282, "LDA": -0.175, "PBE0": 0.163, "ωB97M-V": -0.001, "Hartree–Fock": 0.965, "MP2": 0.223, "CCSD(T)": 0.087, "ZBL": 0.555, "Kr–C": 0.183, "Molière": 0.177}, {"distance_Å": 3.0, "r²SCAN": -0.01, "LDA": -0.432, "PBE0": -0.137, "ωB97M-V": -0.302, "Hartree–Fock": 0.645, "MP2": -0.052, "CCSD(T)": -0.192, "ZBL": 0.353, "Kr–C": 0.096, "Molière": 0.089}, {"distance_Å": 3.25, "r²SCAN": -0.252, "LDA": -0.628, "PBE0": -0.38, "ωB97M-V": -0.541, "Hartree–Fock": 0.364, "MP2": -0.271, "CCSD(T)": -0.416, "ZBL": 0.203, "Kr–C": 0.043, "Molière": 0.038}], "closest_approach": {"about": "The turning point of a head-on collision with that energy in the centre-of-mass frame, by interpolating each method's energies.", "values": [{"energy_eV": 1, "distance_Å": {"r²SCAN": 2.499, "LDA": 2.355, "PBE0": 2.468, "ωB97M-V": 2.425, "Hartree–Fock": 2.782, "MP2": 2.471, "CCSD(T)": 2.434, "ZBL": 2.547, "Kr–C": 2.283, "Molière": 2.307}, "formulas'_errors_in_%_of_r²SCAN's_distance": {"ZBL": 2.0, "Kr–C": -8.6, "Molière": -7.7}, "of_the_methods_but_Hartree–Fock": {"spread_in_%_of_r²SCAN's_distance": 5.8, "against_ZBL": "all stop the atoms closer together"}}, {"energy_eV": 3, "distance_Å": {"r²SCAN": 2.13, "LDA": 2.058, "PBE0": 2.119, "ωB97M-V": 2.102, "Hartree–Fock": 2.238, "MP2": 2.113, "CCSD(T)": 2.102, "ZBL": 2.106, "Kr–C": 1.957, "Molière": 2.0}, "formulas'_errors_in_%_of_r²SCAN's_distance": {"ZBL": -1.1, "Kr–C": -8.2, "Molière": -6.1}, "of_the_methods_but_Hartree–Fock": {"spread_in_%_of_r²SCAN's_distance": 3.4, "against_ZBL": "they disagree on the sign"}}, {"energy_eV": 10, "distance_Å": {"r²SCAN": 1.734, "LDA": 1.7, "PBE0": 1.729, "ωB97M-V": 1.725, "Hartree–Fock": 1.775, "MP2": 1.726, "CCSD(T)": 1.725, "ZBL": 1.677, "Kr–C": 1.609, "Molière": 1.671}, "formulas'_errors_in_%_of_r²SCAN's_distance": {"ZBL": -3.3, "Kr–C": -7.2, "Molière": -3.6}, "of_the_methods_but_Hartree–Fock": {"spread_in_%_of_r²SCAN's_distance": 2.0, "against_ZBL": "all stop the atoms farther apart"}}, {"energy_eV": 30, "distance_Å": {"r²SCAN": 1.38, "LDA": 1.363, "PBE0": 1.378, "ωB97M-V": 1.378, "Hartree–Fock": 1.4, "MP2": 1.379, "CCSD(T)": 1.378, "ZBL": 1.335, "Kr–C": 1.305, "Molière": 1.38}, "formulas'_errors_in_%_of_r²SCAN's_distance": {"ZBL": -3.3, "Kr–C": -5.4, "Molière": 0.0}, "of_the_methods_but_Hartree–Fock": {"spread_in_%_of_r²SCAN's_distance": 1.2, "against_ZBL": "all stop the atoms farther apart"}}, {"energy_eV": 100, "distance_Å": {"r²SCAN": 1.023, "LDA": 1.016, "PBE0": 1.022, "ωB97M-V": 1.023, "Hartree–Fock": 1.03, "MP2": 1.023, "CCSD(T)": 1.023, "ZBL": 1.009, "Kr–C": 0.996, "Molière": 1.074}, "formulas'_errors_in_%_of_r²SCAN's_distance": {"ZBL": -1.4, "Kr–C": -2.6, "Molière": 5.0}, "of_the_methods_but_Hartree–Fock": {"spread_in_%_of_r²SCAN's_distance": 0.7, "against_ZBL": "all stop the atoms farther apart"}}, {"energy_eV": 300, "distance_Å": {"r²SCAN": 0.772, "LDA": 0.769, "PBE0": 0.772, "ωB97M-V": 0.772, "Hartree–Fock": 0.777, "MP2": 0.773, "CCSD(T)": 0.773, "ZBL": 0.752, "Kr–C": 0.745, "Molière": 0.812}, "formulas'_errors_in_%_of_r²SCAN's_distance": {"ZBL": -2.6, "Kr–C": -3.5, "Molière": 5.1}, "of_the_methods_but_Hartree–Fock": {"spread_in_%_of_r²SCAN's_distance": 0.6, "against_ZBL": "all stop the atoms farther apart"}}, {"energy_eV": 1000, "distance_Å": {"r²SCAN": 0.525, "LDA": 0.524, "PBE0": 0.525, "ωB97M-V": 0.526, "Hartree–Fock": 0.527, "MP2": 0.526, "CCSD(T)": 0.526, "ZBL": 0.517, "Kr–C": 0.514, "Molière": 0.552}, "formulas'_errors_in_%_of_r²SCAN's_distance": {"ZBL": -1.5, "Kr–C": -2.1, "Molière": 5.0}, "of_the_methods_but_Hartree–Fock": {"spread_in_%_of_r²SCAN's_distance": 0.4, "against_ZBL": "all stop the atoms farther apart"}}, {"energy_eV": 3000, "distance_Å": {"r²SCAN": 0.351, "LDA": 0.3503, "PBE0": 0.3509, "ωB97M-V": 0.351, "Hartree–Fock": 0.3517, "MP2": 0.3512, "CCSD(T)": 0.3513, "ZBL": 0.3476, "Kr–C": 0.3455, "Molière": 0.3552}, "formulas'_errors_in_%_of_r²SCAN's_distance": {"ZBL": -0.9, "Kr–C": -1.5, "Molière": 1.2}, "of_the_methods_but_Hartree–Fock": {"spread_in_%_of_r²SCAN's_distance": 0.3, "against_ZBL": "all stop the atoms farther apart"}}]}, "momentum_transfer_cross_section": {"about": "The classical scattering integral of 1 − cos θ over the impact area, at that energy in the centre-of-mass frame, by our own quadrature. A calculated curve counts only where it's positive, so the pair's attraction is left out. The nuclear stopping is the energy that the moving atom loses to one at rest, integrated over the impact area, and so is that area times half its loss in a head-on collision. It's for the elements' mean masses, and leaves out electronic stopping.", "values": [{"energy_eV": 100, "area_Å²": {"r²SCAN": 3.97, "LDA": 3.91, "PBE0": 3.97, "ωB97M-V": 3.97, "Hartree–Fock": 4.04, "MP2": 3.97, "CCSD(T)": 3.97, "ZBL": 3.8, "Kr–C": 3.7, "Molière": 4.24}, "formulas'_errors_in_%_of_r²SCAN's_area": {"ZBL": -4.3, "Kr–C": -6.9, "Molière": 6.9}, "nuclear_stopping": {"Na on Cs": {"energy_in_the_laboratory_eV": 117, "eV_Å²": {"r²SCAN": 117.0, "ZBL": 112.0}}, "Cs on Na": {"energy_in_the_laboratory_eV": 678, "eV_Å²": {"r²SCAN": 677.0, "ZBL": 648.0}}}}, {"energy_eV": 300, "area_Å²": {"r²SCAN": 2.27, "LDA": 2.25, "PBE0": 2.27, "ωB97M-V": 2.27, "Hartree–Fock": 2.29, "MP2": 2.27, "CCSD(T)": 2.27, "ZBL": 2.18, "Kr–C": 2.14, "Molière": 2.53}, "formulas'_errors_in_%_of_r²SCAN's_area": {"ZBL": -3.8, "Kr–C": -5.6, "Molière": 11.5}, "nuclear_stopping": {"Na on Cs": {"energy_in_the_laboratory_eV": 352, "eV_Å²": {"r²SCAN": 201.0, "ZBL": 193.0}}, "Cs on Na": {"energy_in_the_laboratory_eV": 2034, "eV_Å²": {"r²SCAN": 1160.0, "ZBL": 1120.0}}}}, {"energy_eV": 1000, "area_Å²": {"r²SCAN": 1.13, "LDA": 1.13, "PBE0": 1.13, "ωB97M-V": 1.14, "Hartree–Fock": 1.15, "MP2": 1.14, "CCSD(T)": 1.14, "ZBL": 1.08, "Kr–C": 1.07, "Molière": 1.25}, "formulas'_errors_in_%_of_r²SCAN's_area": {"ZBL": -4.7, "Kr–C": -6.0, "Molière": 10.5}, "nuclear_stopping": {"Na on Cs": {"energy_in_the_laboratory_eV": 1173, "eV_Å²": {"r²SCAN": 335.0, "ZBL": 319.0}}, "Cs on Na": {"energy_in_the_laboratory_eV": 6781, "eV_Å²": {"r²SCAN": 1930.0, "ZBL": 1840.0}}}}, {"energy_eV": 3000, "area_Å²": {"r²SCAN": 0.528, "LDA": 0.526, "PBE0": 0.528, "ωB97M-V": 0.528, "Hartree–Fock": 0.531, "MP2": 0.529, "CCSD(T)": 0.529, "ZBL": 0.514, "Kr–C": 0.509, "Molière": 0.564}, "formulas'_errors_in_%_of_r²SCAN's_area": {"ZBL": -2.6, "Kr–C": -3.6, "Molière": 6.8}, "nuclear_stopping": {"Na on Cs": {"energy_in_the_laboratory_eV": 3519, "eV_Å²": {"r²SCAN": 467.0, "ZBL": 455.0}}, "Cs on Na": {"energy_in_the_laboratory_eV": 20343, "eV_Å²": {"r²SCAN": 2700.0, "ZBL": 2630.0}}}}]}, "electronic_states": {"about": "In r²SCAN. The screening is the energy as a share of the bare nuclei's repulsion. The spin is the excess of electrons with one spin over those with the other, or 2S. Where S² is well over S(S + 1), the determinant mixes several spin states, and its spin needn't be the true ground state's. Other methods' spins are given where their lowest configuration's differs. A dipole is positive if the second atom's end is. The next configuration's energy is over the lowest's, and is given only where one that was run lies within 1 eV. It has to differ in its numbers of σ, π, δ or φ electrons, or of doubly filled orbitals.", "values": [{"distance_Å": 0.2, "screening": 0.243, "electrons": "26 σ, 28 π, 12 δ", "spin": 0, "S²": 0.0, "highest_filled_level_eV": -3.22, "dipole_D": 5.07, "starts_tried": 7}, {"distance_Å": 0.25, "screening": 0.187, "electrons": "26 σ, 28 π, 12 δ", "spin": 0, "S²": 0.0, "highest_filled_level_eV": -3.8, "dipole_D": 3.62, "starts_tried": 7}, {"distance_Å": 0.3, "screening": 0.149, "electrons": "26 σ, 28 π, 12 δ", "spin": 0, "S²": 0.0, "highest_filled_level_eV": -3.78, "dipole_D": 0.96, "starts_tried": 13}, {"distance_Å": 0.35, "screening": 0.121, "electrons": "26 σ, 28 π, 12 δ", "spin": 0, "S²": 0.0, "highest_filled_level_eV": -0.87, "dipole_D": -0.04, "spin_in_other_methods": {"Hartree–Fock": 2}, "starts_tried": 23}, {"distance_Å": 0.4, "screening": 0.0983, "electrons": "26 σ, 29 π, 11 δ", "spin": 2, "S²": 2.01, "highest_filled_level_eV": -1.85, "dipole_D": -1.9, "spin_in_other_methods": {"Hartree–Fock": 4}, "next_configuration_eV": 0.24, "starts_tried": 28}, {"distance_Å": 0.45, "screening": 0.08, "electrons": "26 σ, 30 π, 10 δ", "spin": 4, "S²": 6.01, "highest_filled_level_eV": -2.95, "dipole_D": -2.14, "spin_in_other_methods": {"LDA": 2}, "next_configuration_eV": 0.14, "starts_tried": 23}, {"distance_Å": 0.5, "screening": 0.066, "electrons": "27 σ, 29 π, 10 δ", "spin": 4, "S²": 6.02, "highest_filled_level_eV": -2.76, "dipole_D": -0.28, "next_configuration_eV": 0.74, "starts_tried": 22}, {"distance_Å": 0.6, "screening": 0.0471, "electrons": "29 σ, 28 π, 9 δ", "spin": 2, "S²": 2.01, "highest_filled_level_eV": -3.35, "dipole_D": 4.08, "spin_in_other_methods": {"ωB97M-V": 0, "MP2": 0, "CCSD(T)": 0}, "next_configuration_eV": 0.52, "starts_tried": 19}, {"distance_Å": 0.7, "screening": 0.0341, "electrons": "30 σ, 28 π, 8 δ", "spin": 0, "S²": 0.0, "highest_filled_level_eV": -2.99, "dipole_D": 4.98, "next_configuration_eV": 0.57, "starts_tried": 14}, {"distance_Å": 0.8, "screening": 0.0242, "electrons": "30 σ, 28 π, 8 δ", "spin": 0, "S²": 0.0, "highest_filled_level_eV": -3.03, "dipole_D": 5.21, "next_configuration_eV": 0.22, "starts_tried": 14}, {"distance_Å": 0.9, "screening": 0.0172, "electrons": "30 σ, 28 π, 8 δ", "spin": 0, "S²": 0.0, "highest_filled_level_eV": -3.05, "dipole_D": 4.83, "spin_in_other_methods": {"Hartree–Fock": 2}, "next_configuration_eV": 0.16, "starts_tried": 14}, {"distance_Å": 1.0, "screening": 0.0126, "electrons": "30 σ, 28 π, 8 δ", "spin": 0, "S²": 0.0, "highest_filled_level_eV": -3.05, "dipole_D": 4.36, "spin_in_other_methods": {"Hartree–Fock": 2}, "next_configuration_eV": 0.25, "starts_tried": 14}, {"distance_Å": 1.1, "screening": 0.00945, "electrons": "30 σ, 28 π, 8 δ", "spin": 0, "S²": 0.0, "highest_filled_level_eV": -3.06, "dipole_D": 4.02, "next_configuration_eV": 0.4, "starts_tried": 12}, {"distance_Å": 1.2, "screening": 0.0073, "electrons": "30 σ, 28 π, 8 δ", "spin": 0, "S²": 0.0, "highest_filled_level_eV": -3.07, "dipole_D": 3.85, "next_configuration_eV": 0.57, "starts_tried": 12}, {"distance_Å": 1.3, "screening": 0.00574, "electrons": "30 σ, 28 π, 8 δ", "spin": 0, "S²": 0.0, "highest_filled_level_eV": -3.09, "dipole_D": 3.82, "next_configuration_eV": 0.71, "starts_tried": 12}, {"distance_Å": 1.4, "screening": 0.00453, "electrons": "30 σ, 28 π, 8 δ", "spin": 0, "S²": 0.0, "highest_filled_level_eV": -3.09, "dipole_D": 3.9, "next_configuration_eV": 0.81, "starts_tried": 12}, {"distance_Å": 1.5, "screening": 0.00357, "electrons": "30 σ, 28 π, 8 δ", "spin": 0, "S²": 0.0, "highest_filled_level_eV": -3.07, "dipole_D": 4.0, "next_configuration_eV": 0.85, "starts_tried": 12}, {"distance_Å": 1.6, "screening": 0.00279, "electrons": "30 σ, 28 π, 8 δ", "spin": 0, "S²": 0.0, "highest_filled_level_eV": -3.04, "dipole_D": 4.09, "next_configuration_eV": 0.84, "starts_tried": 12}, {"distance_Å": 1.8, "screening": 0.00168, "electrons": "30 σ, 28 π, 8 δ", "spin": 0, "S²": 0.0, "highest_filled_level_eV": -2.98, "dipole_D": 4.16, "next_configuration_eV": 0.76, "starts_tried": 12}, {"distance_Å": 2.0, "screening": 0.00101, "electrons": "30 σ, 28 π, 8 δ", "spin": 0, "S²": 0.0, "highest_filled_level_eV": -2.93, "dipole_D": 4.15, "next_configuration_eV": 0.68, "starts_tried": 12}, {"distance_Å": 2.2, "screening": 0.000618, "electrons": "30 σ, 28 π, 8 δ", "spin": 0, "S²": 0.0, "highest_filled_level_eV": -2.89, "dipole_D": 4.12, "next_configuration_eV": 0.63, "starts_tried": 12}, {"distance_Å": 2.4, "screening": 0.000374, "electrons": "30 σ, 28 π, 8 δ", "spin": 0, "S²": 0.0, "highest_filled_level_eV": -2.85, "dipole_D": 4.12, "next_configuration_eV": 0.64, "starts_tried": 12}, {"distance_Å": 2.6, "screening": 0.000211, "electrons": "30 σ, 28 π, 8 δ", "spin": 0, "S²": 0.0, "highest_filled_level_eV": -2.8, "dipole_D": 4.16, "next_configuration_eV": 0.68, "starts_tried": 12}, {"distance_Å": 2.8, "screening": 9.07e-05, "electrons": "30 σ, 28 π, 8 δ", "spin": 0, "S²": 0.0, "highest_filled_level_eV": -2.75, "dipole_D": 4.27, "next_configuration_eV": 0.75, "starts_tried": 12}, {"distance_Å": 3.0, "screening": -3.3e-06, "electrons": "30 σ, 28 π, 8 δ", "spin": 0, "S²": 0.0, "highest_filled_level_eV": -2.7, "dipole_D": 4.4, "next_configuration_eV": 0.78, "starts_tried": 12}, {"distance_Å": 3.25, "screening": -9.4e-05, "electrons": "30 σ, 28 π, 8 δ", "spin": 0, "S²": 0.0, "highest_filled_level_eV": -2.64, "dipole_D": 4.6, "next_configuration_eV": 0.75, "starts_tried": 12}]}, "convergence_with_the_basis": [{"distance_Å": 0.35, "r²SCAN_eV": {"double_zeta": 3063.0, "triple_zeta": 3020.1, "quadruple_zeta": 3011.8}, "triple_over_quadruple_in_%": 0.3}, {"distance_Å": 0.8, "r²SCAN_eV": {"double_zeta": 266.0, "triple_zeta": 263.2, "quadruple_zeta": 262.9}, "triple_over_quadruple_in_%": 0.1}, {"distance_Å": 1.4, "r²SCAN_eV": {"double_zeta": 28.44, "triple_zeta": 28.2, "quadruple_zeta": 28.14}, "triple_over_quadruple_in_%": 0.2}, {"distance_Å": 2.2, "r²SCAN_eV": {"double_zeta": 2.449, "triple_zeta": 2.446, "quadruple_zeta": 2.439}, "triple_over_quadruple_in_%": 0.3}], "against_VASP": {"about": "How close VASP's PAW files can come. These are other runs than those above: r²SCAN without spin and with Fermi smearing of 0.3 eV, for the pair and its atoms, so that both codes treat spin and occupations alike. The values are free energies. VASP had its PBE-made files, a cubic box of 11 Å and the stated cutoff. Its error is against PySCF with all electrons, and includes those of its frozen cores, its overlapping spheres, its cutoff and its box, and that of PySCF's basis. The box's reached 3.5% in tests with Cs, at 3 eV. VASP's error is given as a percentage only where the all-electron repulsion is over 3 eV. A null is a run that didn't converge or finish, as VASP's may not where its spheres overlap far.", "values": [{"distance_Å": 0.8, "all_electrons_eV": 263.1, "VASP_eV": {"Na and Cs_sv at 400 eV": 97.77, "Na_pv and Cs_sv at 400 eV": 272.1, "Na_sv_GW and Cs_sv_GW at 900 eV": 291.5}, "error_in_%": {"Na and Cs_sv at 400 eV": -62.8, "Na_pv and Cs_sv at 400 eV": 3.4, "Na_sv_GW and Cs_sv_GW at 900 eV": 10.8}}, {"distance_Å": 0.9, "all_electrons_eV": 166.5, "VASP_eV": {"Na and Cs_sv at 400 eV": 80.99, "Na_pv and Cs_sv at 400 eV": 186.8, "Na_sv_GW and Cs_sv_GW at 900 eV": 201.4}, "error_in_%": {"Na and Cs_sv at 400 eV": -51.4, "Na_pv and Cs_sv at 400 eV": 12.2, "Na_sv_GW and Cs_sv_GW at 900 eV": 21.0}}, {"distance_Å": 1.0, "all_electrons_eV": 109.3, "VASP_eV": {"Na and Cs_sv at 400 eV": 67.81, "Na_pv and Cs_sv at 400 eV": 128.7, "Na_sv_GW and Cs_sv_GW at 900 eV": 140.3}, "error_in_%": {"Na and Cs_sv at 400 eV": -38.0, "Na_pv and Cs_sv at 400 eV": 17.7, "Na_sv_GW and Cs_sv_GW at 900 eV": 28.4}}, {"distance_Å": 1.1, "all_electrons_eV": 74.82, "VASP_eV": {"Na and Cs_sv at 400 eV": 56.59, "Na_pv and Cs_sv at 400 eV": 89.21, "Na_sv_GW and Cs_sv_GW at 900 eV": 98.31}, "error_in_%": {"Na and Cs_sv at 400 eV": -24.4, "Na_pv and Cs_sv at 400 eV": 19.2, "Na_sv_GW and Cs_sv_GW at 900 eV": 31.4}}, {"distance_Å": 1.2, "all_electrons_eV": 53.08, "VASP_eV": {"Na and Cs_sv at 400 eV": 46.36, "Na_pv and Cs_sv at 400 eV": 62.22, "Na_sv_GW and Cs_sv_GW at 900 eV": 69.02}, "error_in_%": {"Na and Cs_sv at 400 eV": -12.7, "Na_pv and Cs_sv at 400 eV": 17.2, "Na_sv_GW and Cs_sv_GW at 900 eV": 30.0}}, {"distance_Å": 1.3, "all_electrons_eV": 38.56, "VASP_eV": {"Na and Cs_sv at 400 eV": 36.9, "Na_pv and Cs_sv at 400 eV": 43.61, "Na_sv_GW and Cs_sv_GW at 900 eV": 48.1}, "error_in_%": {"Na and Cs_sv at 400 eV": -4.3, "Na_pv and Cs_sv at 400 eV": 13.1, "Na_sv_GW and Cs_sv_GW at 900 eV": 24.7}}, {"distance_Å": 1.4, "all_electrons_eV": 28.33, "VASP_eV": {"Na and Cs_sv at 400 eV": 28.51, "Na_pv and Cs_sv at 400 eV": 30.75, "Na_sv_GW and Cs_sv_GW at 900 eV": 33.05}, "error_in_%": {"Na and Cs_sv at 400 eV": 0.7, "Na_pv and Cs_sv at 400 eV": 8.5, "Na_sv_GW and Cs_sv_GW at 900 eV": 16.7}}, {"distance_Å": 1.5, "all_electrons_eV": 20.85, "VASP_eV": {"Na and Cs_sv at 400 eV": 21.5, "Na_pv and Cs_sv at 400 eV": 21.87, "Na_sv_GW and Cs_sv_GW at 900 eV": 22.73}, "error_in_%": {"Na and Cs_sv at 400 eV": 3.1, "Na_pv and Cs_sv at 400 eV": 4.9, "Na_sv_GW and Cs_sv_GW at 900 eV": 9.0}}, {"distance_Å": 1.6, "all_electrons_eV": 15.32, "VASP_eV": {"Na and Cs_sv at 400 eV": 15.94, "Na_pv and Cs_sv at 400 eV": 15.73, "Na_sv_GW and Cs_sv_GW at 900 eV": 16.01}, "error_in_%": {"Na and Cs_sv at 400 eV": 4.0, "Na_pv and Cs_sv at 400 eV": 2.7, "Na_sv_GW and Cs_sv_GW at 900 eV": 4.5}}, {"distance_Å": 1.8, "all_electrons_eV": 8.255, "VASP_eV": {"Na and Cs_sv at 400 eV": 8.562, "Na_pv and Cs_sv at 400 eV": 8.385, "Na_sv_GW and Cs_sv_GW at 900 eV": 8.582}, "error_in_%": {"Na and Cs_sv at 400 eV": 3.7, "Na_pv and Cs_sv at 400 eV": 1.6, "Na_sv_GW and Cs_sv_GW at 900 eV": 4.0}}, {"distance_Å": 2.0, "all_electrons_eV": 4.504, "VASP_eV": {"Na and Cs_sv at 400 eV": 4.61, "Na_pv and Cs_sv at 400 eV": 4.595, "Na_sv_GW and Cs_sv_GW at 900 eV": 4.726}, "error_in_%": {"Na and Cs_sv at 400 eV": 2.4, "Na_pv and Cs_sv at 400 eV": 2.0, "Na_sv_GW and Cs_sv_GW at 900 eV": 4.9}}]}, "notes_on_the_results": {"doubts": ["At 0.35 Å the outermost electron's level is bound by under 1 eV, if at all, so the basis may hold it too tightly."]}, "run_times": ["a free atom's levels in PySCF, in r²SCAN and then Hartree–Fock, to choose its frozen core, 2 runs (1 atoms): 3 to 6 s each on 16 vCPUs (AMD EPYC).", "all-electron runs of a free atom in PySCF: a search of its configurations in r²SCAN, and then LDA, PBE0, ωB97M-V, Hartree–Fock, MP2 and CCSD(T), 2 runs (1 atoms): 14 to 73 s each on 16 vCPUs (AMD EPYC).", "all-electron runs of the pair at each distance in PySCF: a search of its configurations in r²SCAN, and then LDA, PBE0, ωB97M-V, Hartree–Fock, MP2 and CCSD(T) (2 atoms): 5,385 s on 32 vCPUs (AMD EPYC).", "a search of the pair's configurations, in all-electron Hartree–Fock in PySCF (2 atoms): 668 s on 16 vCPUs (AMD EPYC).", "all-electron r²SCAN single points without spin in PySCF, of the pair and its atoms (2 atoms): 67 s on 16 vCPUs (AMD EPYC)."]}